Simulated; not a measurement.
{"formula": "SrDy2Al2O7", "space_group": "I4/mmm", "property": "dielectric response", "method": {"name": "r²SCAN perturbation theory, at 0 K", "program": "our DFT code", "known_error": "In our tests against measurements, in r²SCAN, electronic permittivities of main-group and closed-shell compounds were typically 4% too high (65 crystals), and static ones from 20 to 40 were 16% off (20, mostly measured at room temperature); in oxides with 4f in the core, three electronic ones were within 7% and four static ones under 30 were 1 to 22% off."}, "notes": ["The indices and the reflectance, at normal incidence, hold well below the gap and above the vibrations, and the polarisability is by Clausius and Mossotti's relation. A single permittivity is a mean over directions, and the single index and the reflectance follow from the mean electronic permittivity. The principal indices are listed lowest first, and the birefringence is their spread.", "Tensors have x along a and y in the plane of a and b, and a Born tensor is that of the atom at its site's listed position, with a row for each direction of the field. An element's sites are numbered in the structure's order.", "The listed frequencies are harmonic, at Γ and transverse, with each degenerate set given once. Stability away from Γ wasn't calculated.", "The remaining notes are on the crystal's structure and ground state.", "Dy is calculated as trivalent, with its 4f electrons held in the core, so their moment and levels are left out. Its PAW file is pslibrary's, regenerated with an added f projector that was set by agreement with VASP.", "The gap in r²SCAN is usually too narrow, but the 4f levels that are left out, above all Pr's and Tb's, can really lie inside a wide gap, and make the real one narrower still."], "structure": {"cell": {"a": 3.689, "c": 19.473}, "sites": [["Sr", "2a", 0, 0, 0], ["Dy", "4e", 0, 0, 0.1816], ["Al", "4e", 0, 0, 0.4036], ["O", "2b", 0, 0, 0.5], ["O", "4e", 0, 0, 0.2952], ["O", "8g", 0, 0.5, 0.1059]], "relaxed_in": "r²SCAN", "starting_structure": "a calculated one from the Open Quantum Materials Database"}, "values": {"static_permittivity": 23.0, "electronic_permittivity": 3.83, "ionic_permittivity": 19.1, "refractive_index": 1.96, "principal_refractive_indices": [1.956, 1.956, 1.962], "birefringence": 0.007, "reflectance_below_the_gap": 0.105, "electronic_polarisability_Å3_per_formula_unit": 15.4, "static_permittivity_tensor": [[25.6, 0, 0], [0, 25.6, 0], [0, 0, 17.8]], "electronic_permittivity_tensor": [[3.82, 0, 0], [0, 3.82, 0], [0, 0, 3.85]], "born_charges_e": [{"site": "Sr", "mean": 2.75, "tensor": [[2.63, 0, 0], [0, 2.63, 0], [0, 0, 3.0]]}, {"site": "Dy", "mean": 3.61, "tensor": [[3.63, 0, 0], [0, 3.63, 0], [0, 0, 3.57]]}, {"site": "Al", "mean": 3.0, "tensor": [[2.9, 0, 0], [0, 2.9, 0], [0, 0, 3.2]]}, {"site": "O1", "mean": -2.32, "tensor": [[-2.01, 0, 0], [0, -2.01, 0], [0, 0, -2.94]]}, {"site": "O2", "mean": -2.33, "tensor": [[-2.2, 0, 0], [0, -2.2, 0], [0, 0, -2.58]]}, {"site": "O3", "mean": -2.25, "tensor": [[-2.39, 0, 0], [0, -2.25, 0], [0, 0, -2.11]]}], "infrared_active_frequencies_cm-1": [102, 159, 163, 235, 283, 364, 365, 469, 622, 703, 739], "permittivity_that_each_adds": [4.1, 8.36, 1.6, 0.42, 0.16, 0.0, 2.58, 1.62, 0.01, 0.04, 0.25], "other_optical_frequencies_cm-1": [73, 196, 219, 322, 335, 353, 363, 463, 517, 640, 738], "highest_polar_longitudinal_frequency_cm-1": 807}, "ground_state": {"method": "r²SCAN", "program": "our DFT code", "energy_above_hull_meV_per_atom": 0, "magnetic_order_without_4f_moments": "none"}, "repeats": [{"of": "the dielectric response", "report": ["VASP calculated the response to a field from finite fields, and the vibrations at Γ from displacements in r²SCAN, for the crystal as our DFT code relaxed it.", "Electronic permittivity ε∞, with the ions held: 3.82 in the plane of a and b and 3.85 along c, with a mean of 3.83. Well below the gap and above the vibrations, the mean gives a refractive index of 1.958, and the birefringence is 0.008, with the higher index for a field along c.", "Born charges in e, as means over directions: Sr +2.74, Dy +3.63, Al +2.99, O1 −2.32 (principal values −2.92, −2.02 and −2.02), O2 −2.33, O3 −2.25.", "Static permittivity, with the ions free and the cell held: 25.5 in the plane of a and b and 18.0 along c, with a mean of 23.0. Of the 19.2 that the ions add to the mean, 8.41 comes from the vibration at 160 cm⁻¹ (kinetic energy 58% O and 37% Sr), 4.04 from that at 102 cm⁻¹ (44% Sr, 36% Dy and 18% O) and 2.55 from that at 364 cm⁻¹ (53% O and 36% Al). The polar vibrations' mean frequency, weighted by what each adds and taken over inverse squares, is 153 cm⁻¹.", "Optical vibrations at Γ, without the longitudinal shift, run from 74 to 744 cm⁻¹, and number 33. The lowest one's kinetic energy is 93% Dy, and the highest one's 84% O and 16% Al. With the field that a long polar wave brings, the highest frequency in any direction is 811 cm⁻¹, and that vibration's kinetic energy is 71% O and 28% Al.", "VASP's response to a field is on a fixed k-mesh, and unlike our DFT code's has no test of its own error. We set its finite fields up to 2.5 times as strong as those from which VASP warns of tunnelling.", "The f projector that our DFT code uses for Dy was set by agreement with VASP, so the two codes aren't wholly independent here."]}], "notes_on_the_results": {"notes": ["Of the 19.1 that the ions add to the mean permittivity, 8.36 comes from the vibration at 159 cm⁻¹ (kinetic energy 58% O and 38% Sr), 4.10 from that at 102 cm⁻¹ (43% Sr, 36% Dy and 19% O) and 2.58 from that at 365 cm⁻¹ (54% O and 35% Al). The polar vibrations' mean frequency, weighted by what each adds and taken over inverse squares, is 153 cm⁻¹.", "The lowest optical vibration's kinetic energy is 93% Dy, and the highest one's 85% O and 15% Al.", "The structure's symmetry forbids piezoelectricity."]}, "run_times": {"this_property": ["Our DFT code, r²SCAN DFPT Γ-point phonons, permittivity and Born charges with their ground state (12 atoms, 72 k-points, 72-point k-mesh for the field's response in a reduced basis, 400-point k-mesh for the sum of the electric susceptibility): 2.4 min on 16 vCPUs (AMD EPYC)."]}}